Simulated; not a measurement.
{"formula": "Sr2Pt12Ge7", "space_group": "P-6", "property": "band gap", "method": {"name": "HSE06, without phonons or spin–orbit coupling", "program": "dft", "known_error": "In our tests HSE06 closed several narrow gaps, of up to 0.3 eV, and an optical one of 0.75 eV. A zero can also be false where the real crystal has a lower symmetry."}, "structure": {"cell": {"a": 10.205, "c": 4.002}, "sites": [["Sr", "1a", 0, 0, 0], ["Sr", "1d", "1/3", "2/3", 0.5], ["Pt", "3j", 0.1129, 0.3968, 0], ["Pt", "3j", 0.396, 0.2163, 0], ["Pt", "3k", 0.0479, 0.7781, 0.5], ["Pt", "3k", 0.5237, 0.0783, 0.5], ["Ge", "1e", "2/3", "1/3", 0], ["Ge", "3j", 0.0714, 0.6184, 0], ["Ge", "3k", 0.2634, 0.0435, 0.5]], "relaxed_in": "r²SCAN", "starting_structure": "a calculated one from the Alexandria database"}, "values": {"band_gap_eV": 0.0, "band_gap_with_spin_orbit_eV": null}, "ground_state": {"method": "r²SCAN", "program": "dft", "energy_above_hull_meV_per_atom": 23, "band_gap_eV": 0.0, "band_gap_with_spin_orbit_eV": 0.0, "magnetic_order": "none"}, "notes_on_the_results": {"notes": ["HSE06 with spin–orbit coupling wasn't run, since so plain a metal would have no gap with it either.", "The remaining notes are on the crystal's structure and ground state.", "Another structure of this formula, one built by analogy with a form of Sr₂Pd₁₂Ge₇, in space group P-3, lies 15 meV per atom below the crystal."]}, "run_times": {"this_property": ["HSE06 single point with band energies (21 atoms, 63 k-points, bands at 10 k-points): 3.0 min on 32 vCPUs (Intel Xeon)."]}}